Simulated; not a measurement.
{"formula": "Zr6RhPt", "space_group": "I4/mmm", "property": "Bader charges", "method": {"name": "r²SCAN, with Bader's analysis of an all-electron density by linearised augmented plane waves (LAPW), on the structure that was relaxed by PAW", "program": "The DFT code, after a first analysis in the DFT code", "known_error": "LAPW is used since a first analysis by PAW showed a very flat density between the atoms. There a small change of the density can create, remove or multiply the electrons outside the atoms, and the DFT code warns that even a small error or strain can change an atom's charge by over 1 e. We give no figure for LAPW's own error, and these values are for one functional, one volume and one k-mesh, and for its default basis. A larger basis can still change or remove a faint maximum."}, "notes": ["Sites are numbered by element in the order of the structure's list, and are given only where an element's atoms differ by 0.05 e or more.", "A Bader charge is not an oxidation state: in a salt it's usually smaller, and in an alloy it also counts how the atoms share the space.", "Our own script averages the atoms' charges, and gives any maximum of the density on a bond between two like atoms of a non-metal or metalloid to those atoms.", "Electrons between the atoms, as in an electride, count as an atom's unless the density has a maximum there.", "The values leave out spin–orbit coupling."], "values": {"mean_charges_e": {"Zr": 0.64, "Rh": -1.64, "Pt": -1.98}, "charges_of_unlike_sites_e": {"Zr1": 0.19, "Zr2": 0.87}, "mean_basin_volumes_Å3": {"Zr": 19.0, "Rh": 23.2, "Pt": 25.4}, "electrons_outside_the_atoms_per_formula_unit": 0.23}, "structure": {"cell": {"a": 4.723, "c": 14.673}, "sites": [["Zr", "4e", 0, 0, 0.2492], ["Zr", "8g", 0, 0.5, 0.1104], ["Rh", "2a", 0, 0, 0], ["Pt", "2b", 0, 0, 0.5]], "relaxed_in": "r²SCAN", "starting_structure": "a calculated one from the Alexandria database"}, "ground_state": {"method": "r²SCAN", "program": "dft", "energy_above_hull_meV_per_atom": 43, "magnetic_order": "none"}, "notes_on_the_results": {"notes": ["The density has maxima away from the nuclei, whose 0.23 electrons per formula unit belong to no atom.", "Those maxima are faint: on the way to a nearby nucleus the density falls by at most 0.023%. The charges of a formula unit's atoms add up to the electrons outside the atoms, and so depend on them too.", "A run by PAW on the same build, with a cutoff of 700 eV, has 0.22 electrons per formula unit outside the atoms, and the same charges within 0.01 e."]}, "run_times": {"this_property": ["r²SCAN single point with Bader charges (8 atoms, 576 k-points): 38 s on 4 vCPUs (AMD EPYC).", "r²SCAN all-electron LAPW single point with Bader charges (8 atoms, 576 k-points): 1.9 min on 4 vCPUs (Intel Xeon).", "r²SCAN single point with Bader charges (8 atoms, 576 k-points, 700 eV cutoff): 31 s on 4 vCPUs (Intel Xeon).", "Together these used 12 vCPU-minutes."]}}